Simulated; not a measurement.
{"formula": "YGa", "space_group": "Cmcm", "property": "relaxed structure and ground state", "method": {"name": "SCAN", "program": "VASP 6.6.1", "in_general": "The crystal is relaxed with density functional theory in VASP, a plane-wave PAW code, using SCAN, a meta-GGA functional, with spin. DFT starts from a learned potential's guess (PET-MAD or PET-OMat) where that lies near the starting structure, and from the starting structure too where the guess goes far. A few collinear magnetic orders are tried wherever a moment survives, and the relaxation keeps the starting symmetry unless such an order lowers it. All this is at 0 K, for perfectly ordered crystals, without zero-point energy, spin–orbit coupling, a Hubbard U or long-range dispersion forces. VASP gives the energies, forces and stresses, and our own optimiser moves the atoms and the cell, with the stress corrected for the finite cutoff."}, "values": {"volume_Å3_per_atom": 23.71, "density_g_per_cm3": 5.55, "formation_energy_eV_per_atom": -0.775, "band_gap_eV": 0.0, "magnetic_order": "ferromagnetic", "net_spin_moment_μB_per_formula_unit": 0.24, "largest_atomic_spin_moment_μB": 0.1}, "structure": {"cell": {"a": 4.304, "b": 10.857, "c": 4.06}, "sites": [["Y", "4c", 0, 0.1397, 0.25], ["Ga", "4c", 0, 0.4259, 0.25]], "relaxed_in": "SCAN", "starting_structure": "a measured one from the Crystallography Open Database", "before_relaxation": {"space_group": "Cmcm", "cell": {"a": 4.302, "b": 10.86, "c": 4.073}, "sites": [["Y", "4c", 0, 0.138, 0.25], ["Ga", "4c", 0, 0.417, 0.25]]}}, "measured": ["Measured at an unlisted temperature: a = 4.302 Å, b = 10.860 Å and c = 4.073 Å (Schob and Parthé, Acta Crystallographica 19, 214, 1965; COD 2310244). The relaxed volume is 0.3% smaller. In the measured cell, the relaxed fractional coordinates put every atom within 0.10 Å of its measured place. One Ga atom's 2 nearest Ga in the measured crystal lie at a mean of 2.72 Å, and in the relaxed one the same atoms lie at a mean of 2.59 Å. Either the calculation or the measurement may be at fault, since published coordinates are often much less sure than the cell."], "notes_on_the_results": {"notes": ["Relaxed YGa: space group Cmcm, 4 atoms in the primitive cell, 23.71 Å³ per atom, 5.55 g/cm³", "Neighbours: Y has 7 Ga (4 at 3.04, 1 at 3.11 and 2 at 3.17 Å) and 6 Y (2 at 3.65 and 4 at 3.81 Å). Ga has 2 Ga at 2.59 Å (103° apart) and 7 Y (4 at 3.04, 1 at 3.11 and 2 at 3.17 Å).", "Formation energy: −0.775 eV per atom, from hcp Y (space group P6_3/mmc, ferromagnetic in SCAN, unlike the real metal) and α-Ga (space group Cmce).", "Magnetism: undecided, since no order with opposed spins was tried. The results here are for parallel spins, which make it ferromagnetic, with a net moment of 0.24 μB per formula unit (μ₀M = 0.058 T). The moments within atomic spheres, whose radii are about 0.4 of each atom's shortest bond and so grow with it, are Y 0.10 μB. DFT often gives a metal weak moments that the real one lacks, so these may not be real.", "This is the lowest state found from two collinear starts. On the structure relaxed from parallel spins, rougher runs with fewer k-points give the states these energies in meV per Y: parallel, 0; no moments, +8.3. With each relaxed and with the full k-points, the best other state lies 8.2 meV per Y higher.", "Band gap (SCAN): none, so it is a metal. The density of states at the Fermi level, averaged over about 0.1 eV, is 0.61 per eV per atom. Its spin polarisation is 39%, in favour of the majority spin."]}, "run_times": {"this_calculation": ["VASP, SCAN single point, 3 runs (4 atoms, light settings): from 2.4 min (75 k-points, spin-polarised) to 3.3 min (256 k-points, spin-polarised) on 4 vCPUs (AMD EPYC), summing to 8.6 min.", "The learned potential PET-OMat, finite-difference Hessian to precondition DFT's relaxation, 4 runs (4 atoms): 8 to 11 s each on 4 vCPUs, summing to 40 s.", "VASP, SCAN relaxation, 4 runs (4 atoms): from 6.7 min (200 k-points, 3 steps) to 28 min (1,200 k-points, spin-polarised, 4 steps) on 16 vCPUs, summing to 59 min.", "VASP, SCAN single point with band energies (4 atoms, 1,200 k-points, bands at 209 k-points, spin-polarised): 56 min on 16 vCPUs (Intel Xeon).", "Together these used 31 vCPU-hours."]}}